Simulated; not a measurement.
{"formula": "Ba3In6Sn5", "space_group": "Pmmn", "property": "Mössbauer parameters", "of": {"nucleus": "119Sn"}, "method": {"name": "r²SCAN", "program": "dft", "known_error": "In our tests its isomer shifts missed 27 measured ones by 0.12 mm/s on average, and its splittings were typically a quarter off, and too large for tin(II)."}, "notes": ["The parameters are for atoms at rest. Velocities are for the γ ray of 23.87 keV. The splitting has the sign of eQVzz, for the excited level's tabulated quadrupole moment Q of −132 mb (Stone, IAEA, INDC(NDS)-0833, 2021). A site's number counts its element's sites in the structure's order.", "The isomer shift is against CaSnO₃ or SnO₂, from the density at the nucleus by a straight line that is fitted to the measured shifts of 27 sites. How well it ranks similar crystals hasn't been tested.", "Spin–orbit coupling is left out, which can move the gradients at and beside In and Sn. In our tests it moved some heavy elements' by next to nothing, and Bi's in Bi₂Se₃ by over half.", "The remaining notes are on the crystal's structure and ground state.", "r²SCAN puts grey tin, the reference for Sn, about 0.1 eV per atom too far below white tin, the metal (against the real difference in Mehl et al., arXiv:2010.07168). So a metal's formation energy can be about 0.1 eV too high for each Sn atom, as our fit to measured intermetallics also finds, with a wide scatter. That changes its energy above the hull only where elemental Sn is a competing phase."], "caution": "The crystal's structure or ground state is in some doubt; see the notes after the results.", "structure": {"origin_choice": 2, "cell": {"a": 4.877, "b": 15.492, "c": 11.776}, "sites": [["Ba", "2a", 0.25, 0.25, 0.2479], ["Ba", "4e", 0.25, 0.5853, 0.2481], ["In", "2b", 0.25, 0.75, 0.0229], ["In", "2b", 0.25, 0.75, 0.5042], ["In", "4e", 0.25, 0.0893, 0.5063], ["In", "4e", 0.25, 0.5769, 0.8834], ["Sn", "2a", 0.25, 0.25, 0.65], ["Sn", "4e", 0.25, 0.1093, 0.9809], ["Sn", "4e", 0.25, 0.5801, 0.6353]], "relaxed_in": "r²SCAN", "starting_structure": "a calculated one from the Alexandria database"}, "values": {"sites": {"Sn1": {"isomer_shift_mm_per_s": 2.38, "quadrupole_splitting_mm_per_s": 0.23, "Vzz_1e21_V_per_m2": -2.77, "asymmetry": 0.38, "Vzz_axis": "along a"}, "Sn2": {"isomer_shift_mm_per_s": 2.42, "quadrupole_splitting_mm_per_s": 0.96, "Vzz_1e21_V_per_m2": -10.6, "asymmetry": 0.79, "Vzz_axis": "along c"}, "Sn3": {"isomer_shift_mm_per_s": 2.04, "quadrupole_splitting_mm_per_s": 0.32, "Vzz_1e21_V_per_m2": -3.76, "asymmetry": 0.36, "Vzz_axis": "along a"}}, "mean_isomer_shift_mm_per_s": 2.26}, "ground_state": {"method": "r²SCAN", "program": "dft", "energy_above_hull_meV_per_atom": 49, "magnetic_order": "none"}, "notes_on_the_results": {"notes": ["By Löwdin's projections, Sn1's valence shell holds 1.45 s and 2.67 p electrons, of which the p orbital along the axis of Vzz holds 0.90 electrons, and the two across it 0.89 each on average; Sn2's valence shell holds 1.44 s and 2.58 p electrons, of which the p orbital along the axis of Vzz holds 0.96 electrons, and the two across it 0.81 each on average; Sn3's valence shell holds 1.31 s and 2.79 p electrons, of which the p orbital along the axis of Vzz holds 0.96 electrons, and the two across it 0.92 each on average. These counts move charge from anions to cations, so they compare only between sites with like neighbours, and to about 0.03 electron. In our tests an imbalance of under 0.2 electron followed the gradient poorly. In a few test crystals an s electron was worth about +3.6 mm/s of shift, and a p electron −0.4.", "The remaining notes are on the crystal's structure and ground state.", "The crystal's relaxation moved far from the starting structure."]}, "run_times": {"this_property": ["r²SCAN single point with electric field gradients, 2 runs (28 atoms): 37 s (72 k-points) and 52 s (144 k-points) on 16 vCPUs (Intel Xeon).", "r²SCAN single point (28 atoms, 120 k-points): 32 s on 16 vCPUs (AMD EPYC).", "Together these used 32 vCPU-minutes."]}}